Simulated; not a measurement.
{"formula": "Ba2AlSbSe5", "space_group": "Cmc2_1", "property": "point defect", "of": {"defect": "Se vacancy", "site": ["Se", "4a", 0, 0.291, 0.0149]}, "method": {"name": "r²SCAN+rVV10 supercell at one k-point, searched from several starting structures in PBEsol, corrected for its size, and set against HSE06's band edges", "program": "VASP 6.6.1, with our DFT code for the band edges and the permittivity, and pydefect 0.10.1 for the correction", "known_error": "Seven anion vacancies' levels were 0.6 eV from measured ones on average; formation energies were 0.5 eV off for Schottky and Frenkel pairs, nearly all in halides, and a like calculation of neutral oxygen vacancies was 0.8 eV off."}, "notes": ["The remaining notes are on the crystal's structure and ground state.", "The gap in r²SCAN+rVV10 is typically 20 to 30% too narrow, by our tests."], "caution": "Some of these results are doubtful; see the notes after them.", "structure": {"cell": {"a": 4.199, "b": 18.597, "c": 13.451}, "sites": [["Ba", "4a", 0, 0.1157, 0], ["Ba", "4a", 0, 0.1297, 0.3587], ["Al", "4a", 0, 0.4472, 0.2663], ["Sb", "4a", 0, 0.2039, 0.6548], ["Se", "4a", 0, 0.0251, 0.6747], ["Se", "4a", 0, 0.291, 0.0149], ["Se", "4a", 0, 0.3207, 0.3102], ["Se", "4a", 0, 0.3435, 0.6776], ["Se", "4a", 0, 0.494, 0.9211]], "relaxed_in": "r²SCAN+rVV10", "starting_structure": "a calculated one from the Alexandria database"}, "values": {"host_band_gap_eV": 1.92, "stable_charges": [2, 0], "further_charges_may_be_stable": true, "transition_levels": [{"charges": "+2/0", "above_valence_band_eV": 1.01, "below_conduction_band_eV": 0.91}], "formation_energy_with_fermi_level_at_valence_band_top_eV": {"+2": -0.21, "+1": 0.88, "0": 1.81}, "formation_energy_with_fermi_level_in_mid_gap_eV": 1.71, "growth_for_these_energies": {"favours_the_defect": "most", "chemical_potentials_from_elements_at_0_K_eV": {"Se": -0.58}, "in_equilibrium_with": ["the phases into which the crystal would decompose, in its place", "elemental Sb", "solid Ba₅Al₂Se₈ (structure by analogy)", "solid BaAl₂Se₄ from the Materials Project", "solid BaSb₂Se₄ from the Materials Project"]}, "opposite_growth": {"chemical_potentials_from_elements_at_0_K_eV": {"Se": -0.33}, "in_equilibrium_with": ["the phases into which the crystal would decompose, in its place", "solid Ba₅Al₂Se₈ (structure by analogy)", "solid BaAl₂Se₄ from the Materials Project", "solid BaSb₂Se₄ from the Materials Project", "solid Ba₄Sb₄Se₁₁ from the Materials Project"], "adds_to_formation_energy_eV": 0.26}, "capture_of_a_carrier": {"charge_before": 1, "captures": "electron", "zero_phonon_line_eV": 0.99, "relaxation_energy_eV": 0.58, "mean_phonon_energy_meV": 16, "huang_rhys_factor": 36.2, "classical_barrier_to_nonradiative_capture_eV": 0.07, "emission_peak_if_radiative_eV": 0.41, "emission_width_at_300_K_eV": 0.41}}, "ground_state": {"method": "r²SCAN+rVV10", "program": "our DFT code", "energy_above_hull_meV_per_atom": 13, "magnetic_order": "none"}, "notes_on_the_results": {"notes": ["Charges from +2 to 0 were calculated, in a supercell of 54 atoms whose images lie 11.2 Å apart. There, at one mean-value k-point, away from Γ, VASP relaxed eight defect structures with PBEsol, and then, with r²SCAN+rVV10, the best at each charge that the defect held. A relaxation stops, often at its first step in the second functional, once it is predicted to gain under 4 meV more in the first or 8 meV in the second, and that gain is counted. One that runs out of steps may have up to 50 meV left. The size correction (after Kumagai and Oba) uses a static permittivity of 16 to over 200 by axis. Of three sites it is on the one that is lowest at a charge of +2, by 0.21 and 0.76 eV in PBEsol. Its other charges were started only there, and on another site its levels may differ. Of the five sites that Se has, only three were calculated.", "Aligned by the mean electrostatic potential, HSE06's valence-band top lies 0.21 eV below r²SCAN+rVV10's, and its conduction-band bottom 0.13 eV above r²SCAN+rVV10's, whose gap is 1.58 eV with the supercell's settings. These values leave out spin–orbit coupling, which narrows the ground state's gap by 0.07 eV. Unless it is said below, a deep level stays put while those edges move, so its depth changes by that edge's shift.", "The level (+2/0) takes more than one electron at once, but there the charge +1 lies 0.08 eV higher, so near that a negative U isn't shown.", "At a charge of +2, its 2 nearest Sb (at first 2.82 Å away) move about 0.05 Å outwards, and its 3 nearest Ba (at first 3.27 to 3.32 Å away) move about 0.05 Å outwards. At a charge of 0, its 2 nearest Sb (at first 2.82 Å away) move about 0.25 Å inwards, and its 3 nearest Ba (at first 3.27 to 3.32 Å away) move by under 0.05 Å on average.", "These energies put the crystal 13 meV per atom above its competing phases of other formulas, which is within the functional's error, so it is taken as level with them, which narrows the chemical potentials' range or fixes them.", "At a charge of +1 the defect can capture an electron from the conduction-band bottom, which frees 0.99 eV. The atoms then move, by 5.1 amu^½ Å in mass-weighted distance, and give 0.58 eV to phonons, so the emission peaks at 0.41 eV. Of that relaxation, 0.22 eV is the correction for the cell's size, mostly for the ions' polarisation beyond it. The motion and its forces are only those within the cell. By the forces that set off that motion, the phonons' mean energy is 16 meV, and so the Huang–Rhys factor is 36. That makes the band 0.23 eV wide at half its height in the cold, and 0.41 eV at 300 K. The two states' parabolas cross 0.07 eV up, which is the classical barrier to capture without light. Any error in HSE06's gap passes into these energies. This capture is at the level (+1/0), 0.93 eV above the valence-band top and 0.99 eV below the conduction-band bottom. That isn't among the levels above, since the state at a charge of +1 misses being stable by 0.08 eV where it comes nearest. In that state, with one unpaired electron and 74% of the atoms' spin on two Sb and two Se, its 2 nearest Sb (at first 2.82 Å away) move by under 0.05 Å on average, and its 3 nearest Ba (at first 3.27 to 3.32 Å away) move by under 0.05 Å on average. Stiff modes rule the phonons' mean energy, so the Huang–Rhys factor is a lower bound. In our tests in GaN, this method's emission peaks were 0.15 to 0.9 eV too low.", "No run was made at a negative charge, since the search stops where PBEsol shows no level of the defect's own for more electrons, so such a state isn't ruled out.", "With the Fermi level less than 0.10 eV above the valence-band top its energy is below zero, so it would form until it had pushed the Fermi level back."]}, "run_times": {"this_property": ["Our DFT code, r²SCAN single point, 2 runs (18 atoms): 19 s (20 k-points) and 67 s (80 k-points) on 4 vCPUs (AMD EPYC).", "Our DFT code, r²SCAN single point with band energies (18 atoms, 20 k-points, bands at 54 k-points): 28 s on 16 vCPUs (AMD EPYC).", "Our DFT code, r²SCAN single point with band energies, 2 runs (18 atoms, 20 k-points): 30 s (bands at 10 k-points) and 34 s (bands at 13 k-points) on 4 vCPUs (AMD EPYC).", "Our DFT code, HSE06 single point with band energies (18 atoms, 20 k-points, bands at 3 k-points): 4.2 min on 16 vCPUs (Intel Xeon).", "Our DFT code, r²SCAN single point with band energies (18 atoms, 60 k-points, bands at 4 k-points): 44 s on 4 vCPUs (Intel Xeon).", "Our DFT code, r²SCAN DFPT Γ-point phonons, permittivity and Born charges with their ground state (18 atoms, 40 k-points, further k-points of its own for the field's response): 2.8 min on 16 vCPUs (Intel Xeon).", "Our DFT code, r²SCAN DFPT Γ-point phonons with their ground state (18 atoms, 120 k-points): 4.5 min on 16 vCPUs (Intel Xeon).", "pydefect, finite-size charge corrections, 9 runs: 2 to 4 s each on 4 vCPUs, summing to 28 s.", "Its runs, timed or not, include those on the perfect crystal, and any on an element, but not those behind its hull of competing phases."]}}